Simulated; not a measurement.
{"formula": "YSbSe3", "space_group": "P2_1/m", "property": "point defect", "of": {"defect": "Sb vacancy"}, "method": {"name": "r²SCAN+rVV10 supercell at one k-point, searched from several starting structures in PBEsol, corrected for its size, and set against HSE06's band edges", "program": "VASP 6.6.1, with our DFT code for the band edges and the permittivity, and pydefect 0.10.1 for the correction", "known_error": "This sort of defect wasn't checked systematically, but donors' levels deeper than 0.1 eV were 0.4 eV from measured ones on average, and anion vacancies' 0.6 eV, and localised holes were up to 0.8 eV too deep; formation energies were 0.5 eV off for Schottky and Frenkel pairs, nearly all in halides, and a like calculation of neutral oxygen vacancies was 0.8 eV off."}, "notes": ["Charges from +3 to −3 were calculated, in a supercell of 50 atoms whose images lie 10.9 Å apart. There, at one mean-value k-point, away from Γ, VASP relaxed 40 defect structures with PBEsol, and then, with r²SCAN+rVV10, the best at each charge that the defect held. A relaxation stops, often at its first step in the second functional, once it is predicted to gain under 4 meV more in the first or 8 meV in the second, and that gain is counted. One that runs out of steps may have up to 50 meV left. The size correction (after Kumagai and Oba) uses a static permittivity of 8 to 28 by axis.", "At a charge of −1 or above, the vacancy's holes can bond the anions around it in many ways. So further starting structures brought those anions together, or moved one towards the empty site. The most promising new structures, if any, were also relaxed in r²SCAN+rVV10, and count where it finds them clearly lower. A still lower one isn't ruled out.", "The remaining notes are on the crystal's structure and ground state.", "Without spin–orbit coupling, a narrow gap in r²SCAN+rVV10 of a compound of Sb, Te, Hg or Tl can be too wide as well as too narrow."], "caution": "Some of these results are doubtful; see the notes after them.", "values": {"host_band_gap_eV": 1.33, "stable_charges": null, "transition_levels": [{"charges": "-1/-2", "above_valence_band_eV": null, "below_conduction_band_eV": null}, {"charges": "-2/-3", "above_valence_band_eV": 0.43, "below_conduction_band_eV": 0.91, "kind": "hole localised at the defect"}], "formation_energy_with_fermi_level_at_valence_band_top_eV": {"+1": 1.84, "-1": null, "-2": 2.58, "-3": 3.01}, "formation_energy_with_fermi_level_in_mid_gap_eV": 1.01, "growth_for_these_energies": {"favours_the_defect": "most", "chemical_potentials_from_elements_at_0_K_eV": {"Sb": -0.37}, "in_equilibrium_with": ["the phases into which the crystal would decompose, in its place", "solid Sb₂Se₃ from the Materials Project", "solid Y₂Se₃ from the Materials Project", "solid Y₈Se₁₅ (structure by analogy)"]}, "opposite_growth": {"chemical_potentials_from_elements_at_0_K_eV": {"Sb": 0.0}, "in_equilibrium_with": ["the phases into which the crystal would decompose, in its place", "elemental Sb"], "adds_to_formation_energy_eV": 0.37}, "unpaired_electrons": {"-2": 1, "-3": 0}, "capture_of_a_carrier": {"charge_before": -2, "captures": "electron", "zero_phonon_line_eV": 0.91, "relaxation_energy_eV": 0.31, "mean_phonon_energy_meV": 24, "huang_rhys_factor": 12.9, "classical_barrier_to_nonradiative_capture_eV": 0.29, "emission_peak_if_radiative_eV": 0.6, "emission_width_at_300_K_eV": 0.31}}, "structure": {"cell": {"a": 7.237, "b": 4.044, "c": 9.69, "beta": 90.37}, "sites": [["Y", "2e", 0.0745, 0.25, 0.1839], ["Sb", "2e", 0.4128, 0.25, 0.7979], ["Se", "2e", 0.1, 0.25, 0.6569], ["Se", "2e", 0.4211, 0.25, 0.3424], ["Se", "2e", 0.7718, 0.25, 0.9921]], "relaxed_in": "r²SCAN+rVV10", "starting_structure": "a calculated one from the Alexandria database"}, "ground_state": {"method": "r²SCAN+rVV10", "program": "our DFT code", "energy_above_hull_meV_per_atom": 30, "magnetic_order": "none"}, "notes_on_the_results": {"notes": ["Aligned by the mean electrostatic potential, HSE06's valence-band top lies 0.14 eV below r²SCAN+rVV10's, and its conduction-band bottom 0.16 eV above r²SCAN+rVV10's, whose gap is 1.03 eV with the supercell's settings. These values leave out spin–orbit coupling, which narrows the ground state's gap by 0.05 eV. Unless it is said below, a deep level stays put while those edges move, so its depth changes by that edge's shift.", "At the level (−2/−3) the hole is localised on a single Se (one with 2 Y neighbours). Its energy is taken from the orbital that it empties, in the distorted cell with that orbital filled, since r²SCAN would spread it out, and moves with the valence-band top from r²SCAN to HSE06.", "At a charge of −3, its 6 nearest Se (at first 2.64 to 3.20 Å away) move by up to 0.3 Å outwards. At a charge of +1, one Se atom nearby moves 2.6 Å, into the empty site, and then has 2 Se at 2.40 Å. At a charge of −2 the defect has the localised hole. 59% of its orbital is on one Se. The Se's 2 bonds to Y, of 2.65 Å, lengthen by 0.15 Å.", "At a charge of −1 it or the atoms near it can rearrange, but the best such structure that was found misses being stable by 0.41 eV where it comes nearest: one Se atom nearby moves 1.8 Å towards the site, and then has 1 Se at 2.38 Å and 1 Sb at 2.62 Å.", "These energies put the crystal 30 meV per atom above its competing phases of other formulas, so it is taken as level with them, which narrows the chemical potentials' range or fixes them.", "At a charge of −2 the defect can capture an electron from the conduction-band bottom, which frees 0.91 eV. The atoms then move, by 2.3 amu^½ Å in mass-weighted distance, and give 0.31 eV to phonons, so the emission peaks at 0.60 eV. Of that relaxation, 0.10 eV is the correction for the cell's size, mostly for the ions' polarisation beyond it. The motion and its forces are only those within the cell. By the forces that set off that motion, the phonons' mean energy is 24 meV, and so the Huang–Rhys factor is 13. That makes the band 0.20 eV wide at half its height in the cold, and 0.31 eV at 300 K. The two states' parabolas cross 0.29 eV up, which is the classical barrier to capture without light. Any error in HSE06's gap passes into these energies. Stiff modes rule the phonons' mean energy, so the Huang–Rhys factor is a lower bound. In our tests in GaN, this method's emission peaks were 0.15 to 0.9 eV too low.", "These further numbers aren't settled. By r²SCAN+rVV10's own states, at +3, +2, +1, 0, −1 and −3, without the trapped one, the metastable (0/−1) lies 0.23 eV above the valence-band top, and (+1/−3) lies 0.29 eV above the valence-band top.", "Whether a charge more positive than −1 is stable isn't known, since that turns on an energy that this method can't give.", "These numbers aren't settled, and are only for information. The charges that came out stable are +1, −2 and −3. With the Fermi level at the valence-band top, the formation energy came out at 2.44 eV or less at a charge of −1. A bound isn't a run's energy, but that of the next charge with a weakly bound carrier added. Counted from the valence-band top, the runs put the level (+1/−2) at 0.25 eV.", "With the Fermi level less than 0.33 eV below the conduction-band bottom its energy is below zero, so it would form until it had pushed the Fermi level back.", "The size correction reaches 1.6 eV, so the energy at a charge of −3 is less sure. Only the nearest neighbours are listed, so longer bonds may be left out."]}, "run_times": {"this_property": ["Our DFT code, r²SCAN single point, 2 runs (10 atoms): 13 s (36 k-points) and 20 s (140 k-points) on 4 vCPUs (AMD EPYC).", "Our DFT code, r²SCAN single point with band energies (10 atoms, 36 k-points, bands at 86 k-points): 12 s on 16 vCPUs (AMD EPYC).", "Our DFT code, r²SCAN single point with band energies, 2 runs (10 atoms, 36 k-points): 12 s (bands at 22 k-points) and 22 s (bands at 29 k-points) on 4 vCPUs (AMD EPYC).", "Our DFT code, HSE06 single point with band energies (10 atoms, 72 k-points, bands at 3 k-points): 4.0 min on 16 vCPUs (Intel Xeon).", "Our DFT code, r²SCAN single point with band energies (10 atoms, 72 k-points, bands at 4 k-points): 11 s on 4 vCPUs (Intel Xeon 6975P-C).", "Our DFT code, r²SCAN DFPT Γ-point phonons, permittivity and Born charges with their ground state (10 atoms, 96 k-points, further k-points of its own for the field's response): 68 s on 16 vCPUs (AMD EPYC).", "pydefect, finite-size charge corrections, 51 runs: 2 to 5 s each on 4 vCPUs (AMD EPYC), summing to 2.2 min.", "Its runs, timed or not, include those on the perfect crystal, and any on an element, but not those behind its hull of competing phases."]}}